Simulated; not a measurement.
{"formula": "DyRuAsO", "space_group": "P4/nmm", "property": "electron–phonon coupling and superconductivity", "method": {"name": "Harmonic phonons and their coupling to the electrons by linear response in r²SCAN, without spin–orbit coupling, and then the isotropic Eliashberg equations, with an assumed μ* of 0.13, the conventional value (arXiv:cond-mat/9604124), which we take at the phonons' root mean square energy", "program": "our DFT code", "known_error": "In our tests on 39 superconductors it gave 0.3 to 5.5 times the measured transition temperature, and typically 1.3 times, on 20 its λ was typically 1.5 times the value inferred from experiment, and a few metals that hardly superconduct, or don't, got transitions of up to 12 K, but no crystal in those tests has 4f moments."}, "notes": ["The mesh of phonons stands for a supercell 11 Å wide. The electrons' smearing of 0.4 eV, with which the phonons were calculated, can hide a weak charge-density wave. For the sums over the Fermi surface, the phonons and their coupling were interpolated onto a much denser mesh.", "The 4f moments of Dy, which would break the pairs and could remove any transition, are left out.", "A transition temperature of zero means that none was found down to 0.1 K.", "The remaining notes are on the crystal's structure and ground state.", "Dy is calculated as trivalent, with its 4f electrons held in the core, so their moment and levels are left out. Its PAW file is pslibrary's, regenerated with an added f projector that was set by agreement with VASP."], "structure": {"origin_choice": 2, "cell": {"a": 4.015, "c": 8.054}, "sites": [["Dy", "2c", 0.25, 0.25, 0.3708], ["Ru", "2a", 0.75, 0.25, 0], ["As", "2c", 0.25, 0.25, 0.8343], ["O", "2b", 0.75, 0.25, 0.5]], "relaxed_in": "r²SCAN", "starting_structure": "a measured one from the Crystallography Open Database"}, "values": {"electron_phonon_coupling_lambda": 0.21, "lambda_by_the_element_that_moves": {"Dy": 0.03, "Ru": 0.09, "As": 0.08, "O": 0.01}, "three_lowest_branches_share_of_lambda_percent": 33, "most_strongly_coupled_share_of_the_zone_that_gives_half_of_lambda_percent": 25, "superconducting_temperature_without_4f_moments_K": 0.0, "superconducting_temperature_at_other_mu_star_without_4f_moments_K": {"0.10": 0, "0.16": 0}, "superconducting_temperature_anisotropic_without_4f_moments_K": 0.0, "sommerfeld_coefficient_with_phonon_enhancement_mJ_per_K2_per_mol_of_formula_units": 2.7, "states_of_both_spins_at_fermi_level_per_eV_per_atom": 0.23, "plasma_energy_eV": 2.8, "root_mean_square_fermi_speed_1e6_m_per_s": 0.46, "coupling_weighted_logarithmic_mean_phonon_energy_meV": 15, "coupling_weighted_root_mean_square_phonon_energy_meV": 21, "lambda_times_mean_square_phonon_energy_meV2": 91, "phonon_energy_below_which_half_of_lambda_lies_meV": 18, "highest_phonon_energy_meV": 69}, "ground_state": {"method": "r²SCAN", "program": "our DFT code", "energy_above_hull_meV_per_atom": 0, "magnetic_order_without_4f_moments": "none"}, "notes_on_the_results": {"notes": ["With an eighth of the points on the mesh for the Fermi surface, λ comes out 2% lower. The full mesh's density of states is within 3% of the converged one. The phonons' own mesh wasn't refined. At q = (0, 0, 0.5), q = (0.5, 0, 0.5) and q = (0.5, 0.5, 0.5) in the reciprocal axes of the cell that is given, where a distortion would double the primitive cell, the phonons are merely interpolated, so an instability there could be missed.", "The remaining notes are on the crystal's structure and ground state.", "The crystal's relaxation began in space group Pmmn with 8 atoms in the primitive cell, and ended within 0.03 Å of the higher symmetry of space group P4/nmm."]}, "run_times": {"this_property": ["Our DFT code, r²SCAN single point, 2 runs (8 atoms): 4 s (64 k-points) and 6 s (648 k-points) on 4 vCPUs (AMD EPYC).", "Our DFT code, r²SCAN relaxation (8 atoms, 294 k-points, 6 steps): 8 s on 4 vCPUs (AMD EPYC).", "Our DFT code, r²SCAN DFPT electron–phonon coupling with its ground state, Boltzmann resistivity and Eliashberg equations (8 atoms, 216 k-points, 8-point q-mesh, 4,096-point fine k- and q-mesh): 55 min on 16 vCPUs (Intel Xeon).", "Together these used 15 vCPU-hours."]}}